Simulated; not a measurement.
{"formula": "Ti3VGa2C2", "space_group": "P3m1", "property": "plasma frequency and Fermi velocity", "method": {"name": "r²SCAN", "program": "The DFT code and BoltzTraP2 26.3.1", "known_error": "In our tests on 28 metals, its plasma frequencies missed the measured ones by 13% in the median and were mostly too high, most of all in the magnets Fe and FeSn, at 1.7 and 2.6 times the measured."}, "notes": ["BoltzTraP2 interpolated the bands from 236 irreducible k-points. The sums over the Fermi surface are at 300 K, without spin–orbit coupling. The plasma frequency is Drude's, unscreened. All electrons are taken to have one mean free path λ, which isn't calculated. Correlations that make electrons heavier are left out."], "structure": {"cell": {"a": 3.027, "c": 13.21}, "sites": [["Ti", "1a", 0, 0, 0], ["Ti", "1a", 0, 0, 0.333], ["Ti", "1b", "1/3", "2/3", 0.5079], ["V", "1b", "1/3", "2/3", 0.8315], ["Ga", "1a", 0, 0, 0.6735], ["Ga", "1b", "1/3", "2/3", 0.1665], ["C", "1c", "2/3", "1/3", 0.42], ["C", "1c", "2/3", "1/3", 0.9117]], "relaxed_in": "r²SCAN", "starting_structure": "a calculated one from the Open Quantum Materials Database"}, "values": {"plasma_frequency_eV": 3.06, "rms_fermi_velocity_1e5_m_per_s": 3.28, "resistivity_times_mean_free_path_1e-16_ohm_m2": 20.9, "lowest_plasma_frequency_eV": 2.39, "highest_plasma_frequency_eV": 3.34, "resistivity_times_mean_free_path_along_best_axis_1e-16_ohm_m2": 17.4, "resistivity_times_mean_free_path_along_worst_axis_1e-16_ohm_m2": 35.2}, "ground_state": {"method": "r²SCAN", "program": "dft", "energy_above_hull_meV_per_atom": 6, "magnetic_order": "none"}, "notes_on_the_results": {"notes": ["The plasma frequency is 3.34 eV in the ab plane and 2.39 along c, with a root mean square of 3.06. On their own k-mesh, these sums have 0.44 states per eV and atom at the Fermi level.", "The resistivity times λ is 17.4 × 10⁻¹⁶ Ω m² in the ab plane and 35.2 along c, with a harmonic mean of 20.9."]}, "run_times": {"this_property": ["r²SCAN single point with band energies (8 atoms, 441 k-points, bands at 100 k-points): 16 s on 4 vCPUs (AMD EPYC).", "r²SCAN single point with band energies, 2 runs (8 atoms, 441 k-points): 10 s (bands at 236 k-points) and 14 s (bands at 320 k-points) on 16 vCPUs (AMD EPYC).", "BoltzTraP2, band interpolation and Boltzmann transport, 2 runs (8 atoms, 6 bands): 4 s (100 irreducible k-points) and 4 s (236 irreducible k-points) on 4 vCPUs (Intel Xeon).", "Together these used 8.0 vCPU-minutes."]}}